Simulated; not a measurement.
{"formula": "Ni3Cu3Zn", "space_group": "P6_3/m", "property": "relaxed structure and formation energy", "method": {"name": "r²SCAN", "program": "dft", "known_error": "On magnetic metals in our tests, it missed measured formation enthalpies by 0.08 eV per atom and volumes by 2% on average. Its competing phases and elements may have used any of our builds. Put on one zero, their energies agreed within 0.13 meV per atom in nine of ten, but about one magnetic run in fifty ended in another state."}, "notes": ["A learned potential took the relaxation's first steps, and DFT finished it. No distortion of lower symmetry was looked for, except any that an order of spins or orbitals brings, so the crystal may be unstable against one.", "The hull is built from a list of measured and predicted phases of these elements, in the same method. Most of those were relaxed by a learned potential and then loosely by DFT, which in a few left the potential's cell as it was.", "In our tests the cohesive energies of 22 transition metals missed by 0.4 eV per atom on average, and a compound carries its elements' errors in proportion.", "The states at the Fermi level are averaged over about 0.1 eV.", "The formation energy is relative to ferromagnetic fcc Ni, fcc Cu and hcp Zn.", "Our list of phases has no other structure of this formula, so none was compared."], "caution": "Some of these results are doubtful; see the notes after them.", "structure": {"cell": {"a": 6.633, "c": 4.111}, "sites": [["Ni", "6h", 0.0443, 0.2318, 0.25], ["Cu", "6h", 0.4699, 0.3771, 0.25], ["Zn", "2c", "1/3", "2/3", 0.25]], "relaxed_in": "r²SCAN", "before_relaxation": {"source": "a calculated one from the Alexandria database", "space_group": "P6_3/m", "cell": {"a": 6.722, "c": 4.165}, "sites": [["Ni", "6h", 0.0441, 0.232, 0.25], ["Cu", "6h", 0.4691, 0.3766, 0.25], ["Zn", "2c", "1/3", "2/3", 0.25]]}}, "values": {"formation_energy_eV_per_atom": -0.016, "energy_above_hull_meV_per_atom": 57, "cohesive_energy_eV_per_atom": 3.89, "band_gap_eV": 0.0, "states_at_fermi_level_per_eV_per_atom": 0.54, "unenhanced_sommerfeld_coefficient_mJ_per_K2_per_mol_of_atoms": 1.28, "density_g_per_cm3": 9.16, "volume_Å3_per_atom": 11.19, "magnetic_order": "antiferromagnetic", "kind_of_order_is_decided_in_this_method": false, "net_moment_μB_per_formula_unit": 0.0, "dimensions_of_bonding": 3, "is_polar": false, "nearest_neighbours_Å": {"Ni–Ni": 2.45, "Ni–Cu": 2.47, "Cu–Zn": 2.5}, "neighbours": {"Ni": "6 Ni (2 at 2.45 and 4 at 2.49 Å), 5 Cu at 2.47 to 2.56 Å and 1 Zn at 2.54 Å [anticuboctahedron]", "Cu": "5 Ni at 2.47 to 2.56 Å, 3 Zn (1 at 2.50 and 2 at 2.53 Å) and 4 Cu (2 at 2.53 and 2 at 2.55 Å) [anticuboctahedron]", "Zn": "9 Cu (3 at 2.50 and 6 at 2.53 Å) and 3 Ni at 2.54 Å [anticuboctahedron]"}, "lowest_mixture_of_other_formulas": [{"formula": "Cu", "share_of_atoms": 0.429}, {"formula": "NiZn", "space_group": "P4/mmm", "share_of_atoms": 0.286, "formation_energy_eV_per_atom": -0.254, "structure_is_from": "the Materials Project"}, {"formula": "Ni", "share_of_atoms": 0.286}], "energy_above_that_mixture_meV_per_atom": 57}, "notes_on_the_results": {"notes": ["The magnetic order is undecided, since the lowest states are too close to rank with confidence. DFT often gives a metal weak moments that the real one lacks, so this one's may not be real."]}, "run_times": {"relaxation_and_ground_state": ["The learned potential PET-OMat, first guess at the structure, which DFT may not use (14 atoms): 14 s on 4 vCPUs (AMD EPYC).", "r²SCAN single point, 4 runs (14 atoms): from 6 s (243 k-points, light settings) to 33 s (243 k-points, spin-polarised, light settings) on 4 vCPUs, summing to 61 s.", "r²SCAN single point, 9 runs (spin-polarised): from 12 s (14 atoms, 324 k-points, light settings) to 98 s (28 atoms, 384 k-points) on 16 vCPUs, summing to 5.3 min.", "r²SCAN relaxation (14 atoms, 324 k-points, spin-polarised, 5 steps): 23 s on 16 vCPUs (Intel Xeon).", "r²SCAN single point (14 atoms, 243 k-points, spin-polarised, light settings): 2.3 min on 4 vCPUs (AMD EPYC).", "r²SCAN single point, 3 runs (spin-polarised, light settings): from 84 s (28 atoms, 135 k-points) to 6.6 min (14 atoms, 243 k-points) on 16 vCPUs, summing to 10 min.", "r²SCAN single point with band energies, 2 runs (28 atoms, 384 k-points, spin-polarised): 63 s (bands at 103 k-points) and 73 s (bands at 104 k-points) on 16 vCPUs (AMD EPYC).", "Together these used 5.1 vCPU-hours."]}}